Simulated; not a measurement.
{"material": "amorphous Pr₀.₇Be₀.₃O₁.₃₅ on InGaAs₂", "family": "amorphous insulators on silicon, germanium and other cubic channels", "design": {"channel": "InGaAs2", "host": "Pr", "guest": "Be", "share": 0.3, "nitrogen": 0}, "what": "one periodic stack of amorphous Pr₀.₇Be₀.₃O₁.₃₅ and InGaAs₂(001), with two interfaces", "formula": "Be18Ga24In24Pr42As40O93", "method": "A stack is periodic, with two abrupt interfaces on InGaAs₂(001), and has no native oxide, interlayer, hydrogen or fixed charge. Both of the channel's faces end in Ga and In. The insulator has just enough extra anions to take the electrons of the faces' cut bonds. The channel is an unstrained, ordered cell of eight atoms, and not a random alloy. The insulator was melted and quenched between the faces by the learned potential PET-MAD, with every mass set to 25 u, under restraints that keep the channel whole, its back bonds free of anions, the anions apart and the film unpolarised. Then r²SCAN relaxed it for up to about eight steps at one k-point, with the channel's inner planes held, and lined up the two sides by the potentials at their atoms. The insulator's edges are medians over 6 cells of the glass alone, which PET-MAD quenched and r²SCAN relaxed. They are from PBE0 with 1/ε∞ of exact exchange, in one snapshot of PET-MAD's zero-point and 300 K vibrations. The channel's edges are HSE06's at r²SCAN's lattice, with the valence edge raised as spin–orbit coupling raises r²SCAN's. The code is our DFT code, but for the channel's lattice and spin–orbit shift and the glass's ε∞, which are VASP's.", "check_against_measurements": {"summary": "This method failed its check, against internal photoemission from one group on 12 channels and photoemission from seven groups on silicon. Between channels, a change in the insulator's conduction edge over the channel's valence edge was 0.68 eV off (root mean square), where 0.5 was allowed and predicting no change gives 0.70. A change of insulator was 0.69 eV off for electrons, against 0.64, and 0.87 for holes, against 0.92. Without silica, both were about twice as far off as predicting no change. Against internal photoemission, the conduction edges of insulators other than silica lay 0.5 eV too low on silicon, on average, and 0.5 eV too high on germanium. Barriers for holes were 0.7 eV too high on average, and Al₂O₃'s and HfO₂'s on silicon 0.9 to 2.3 eV too high. Nine of the alloy channels weren't compared, SiGe among them. The channel's gap, which the barrier for electrons subtracts, is unchecked, as are the density, the permittivity and the bonds.", "properties": {}}, "known_limit": "Where our DFT code holds a lanthanide's 4f shell in the core, it uses pslibrary's PAW files with an added f projector. That projector was set by agreement with VASP, so a repeat in VASP isn't wholly independent.", "caveats": ["The potential feels no long-range field, and it sets where the ions near the interface end up, and so the interface's dipole. Melting eight pairs again in r²SCAN moved their mean barriers by up to 0.7 eV, and the standard errors leave that out.", "A stack has a gap if r²SCAN gives it over 0.3 eV at its one k-point. The others are averaged in, and the mean is unsound if they are the majority.", "The learned potential treated Pr as La. DFT has Pr with its 4f shell in the core, so the edges leave out any 4f levels.", "By our own rule, a cell is partly crystallised if its cations' strongest Bragg peak is over half a perfect crystal's. Glassy ones have 0.15 to 0.4 of it, and some lie between.", "The hybrid's gaps of these glasses can miss those of real films by about 2 eV either way. Silica's is 9.9 eV against a measured 8.9 (Afanas'ev and Stesmans, 2000)."], "this_stack": {"electron_barrier_ev": 3.032, "hole_barrier_ev": 1.923, "r2scan_gap_at_one_k_point_ev": 1.576}, "mean_of_all_stacks": {"electron_barrier_ev": 2.903, "hole_barrier_ev": 2.051, "percent_with_a_gap": 90.0}, "partly_crystallised": false, "strongest_bragg_peak_of_the_cations": 0.16, "mean_atom_of_the_channel_faces": {"bonds_to_insulator_anions": 2.0, "bonds_to_insulator_cations": 0.0, "bonds_along_the_face": 0.0, "share_with_under_four_bonds": 0.0}, "largest_force_left_ev_angstrom": 0.338, "quench_ps": 14.4, "structure_from_learned_potential": {"lattice_angstrom": [[11.782, 0.0, 0.0], [0.0, 11.782, 0.0], [0.0, 0.0, 33.273]], "sites_fractional": [["Ga", 0.0505, 0.0119, 0.4431], ["In", 0.2504, 0.2321, 0.4378], ["Ga", 0.0074, 0.5073, 0.4459], ["In", 0.3012, 0.7637, 0.4509], ["Ga", 0.5037, 0.9866, 0.4351], ["In", 0.8014, 0.3014, 0.4399], ["Ga", 0.5235, 0.5282, 0.4403], ["In", 0.7445, 0.7337, 0.448], ["As", 0.1227, 0.3793, 0.4005], ["As", 0.3936, 0.1224, 0.3939], ["As", 0.1349, 0.8624, 0.4029], ["As", 0.3963, 0.6355, 0.3967], ["As", 0.6212, 0.3764, 0.401], ["As", 0.9046, 0.1306, 0.4013], ["As", 0.6319, 0.8689, 0.3968], ["As", 0.8946, 0.6335, 0.4015], ["Ga", 0.0079, 0.2555, 0.3535], ["In", 0.2493, 0.9971, 0.3538], ["Ga", 0.0053, 0.7547, 0.3555], ["In", 0.2549, 0.5052, 0.3547], ["Ga", 0.5068, 0.2547, 0.3534], ["In", 0.7599, 0.009, 0.3546], ["Ga", 0.5067, 0.7567, 0.3517], ["In", 0.7552, 0.5069, 0.3557], ["As", 0.1151, 0.125, 0.3098], ["As", 0.385, 0.375, 0.3098], ["As", 0.1151, 0.625, 0.3098], ["As", 0.385, 0.875, 0.3098], ["As", 0.6151, 0.125, 0.3098], ["As", 0.885, 0.375, 0.3098], ["As", 0.6151, 0.625, 0.3098], ["As", 0.885, 0.875, 0.3098], ["Ga", 0.0, 0.0, 0.2656], ["In", 0.25, 0.25, 0.2656], ["Ga", 0.0, 0.5, 0.2656], ["In", 0.25, 0.75, 0.2656], ["Ga", 0.5, 0.0, 0.2656], ["In", 0.75, 0.25, 0.2656], ["Ga", 0.5, 0.5, 0.2656], ["In", 0.75, 0.75, 0.2656], ["As", 0.1151, 0.375, 0.2213], ["As", 0.385, 0.125, 0.2213], ["As", 0.1151, 0.875, 0.2213], ["As", 0.385, 0.625, 0.2213], ["As", 0.6151, 0.375, 0.2213], ["As", 0.885, 0.125, 0.2213], ["As", 0.6151, 0.875, 0.2213], ["As", 0.885, 0.625, 0.2213], ["Ga", 0.0, 0.25, 0.177], ["In", 0.25, 0.0, 0.177], ["Ga", 0.0, 0.75, 0.177], ["In", 0.25, 0.5, 0.177], ["Ga", 0.5, 0.25, 0.177], ["In", 0.75, 0.0, 0.177], ["Ga", 0.5, 0.75, 0.177], ["In", 0.75, 0.5, 0.177], ["As", 0.1151, 0.125, 0.1328], ["As", 0.385, 0.375, 0.1328], ["As", 0.1151, 0.625, 0.1328], ["As", 0.385, 0.875, 0.1328], ["As", 0.6151, 0.125, 0.1328], ["As", 0.885, 0.375, 0.1328], ["As", 0.6151, 0.625, 0.1328], ["As", 0.885, 0.875, 0.1328], ["Ga", 0.001, 0.9985, 0.0882], ["In", 0.2533, 0.2471, 0.0883], ["Ga", 0.0025, 0.495, 0.0909], ["In", 0.2452, 0.7563, 0.0872], ["Ga", 0.4995, 0.9994, 0.0893], ["In", 0.7455, 0.2548, 0.0894], ["Ga", 0.5006, 0.5012, 0.0887], ["In", 0.7558, 0.7439, 0.0881], ["As", 0.1067, 0.364, 0.0463], ["As", 0.3911, 0.127, 0.0429], ["As", 0.1152, 0.8821, 0.037], ["As", 0.3816, 0.623, 0.045], ["As", 0.6208, 0.3824, 0.0403], ["As", 0.879, 0.1238, 0.0479], ["As", 0.6137, 0.8698, 0.0467], ["As", 0.8958, 0.6142, 0.0443], ["Ga", 0.9865, 0.2405, 0.001], ["In", 0.2761, 0.9942, 0.9951], ["Ga", 0.0225, 0.7212, 0.9985], ["In", 0.2216, 0.5118, 0.0076], ["Ga", 0.5266, 0.2346, 0.9996], ["In", 0.7313, 0.0146, 0.0061], ["Ga", 0.4833, 0.7638, 0.0035], ["In", 0.7933, 0.4616, 0.9979], ["O", 0.0286, 0.4308, 0.5962], ["O", 0.4334, 0.5145, 0.4843], ["O", 0.6305, 0.1332, 0.9792], ["O", 0.287, 0.0526, 0.9361], ["Pr", 0.2, 0.5284, 0.7303], ["Pr", 0.2302, 0.9764, 0.7048], ["O", 0.793, 0.5482, 0.5502], ["O", 0.2464, 0.7185, 0.5093], ["O", 0.2126, 0.6475, 0.7981], ["O", 0.4384, 0.2518, 0.781], ["Pr", 0.0682, 0.1337, 0.5413], ["O", 0.7325, 0.1137, 0.7449], ["O", 0.1749, 0.3297, 0.7529], ["O", 0.9748, 0.976, 0.4906], ["O", 0.8861, 0.351, 0.7251], ["O", 0.9177, 0.355, 0.9698], ["O", 0.1462, 0.7134, 0.7072], ["Pr", 0.9872, 0.9443, 0.9335], ["Pr", 0.8822, 0.376, 0.5438], ["Pr", 0.8903, 0.5375, 0.6972], ["O", 0.64, 0.604, 0.4661], ["Pr", 0.5906, 0.8931, 0.553], ["O", 0.6153, 0.927, 0.9051], ["O", 0.6401, 0.6484, 0.8524], ["O", 0.8346, 0.9628, 0.8202], ["O", 0.4955, 0.3982, 0.6897], ["Pr", 0.7619, 0.1433, 0.815], ["Be", 0.9884, 0.8811, 0.5239], ["Pr", 0.4298, 0.7712, 0.6326], ["Be", 0.1319, 0.2156, 0.7348], ["O", 0.5417, 0.4131, 0.5527], ["O", 0.2833, 0.4598, 0.6732], ["Pr", 0.7351, 0.737, 0.9375], ["O", 0.1756, 0.2492, 0.5994], ["O", 0.4187, 0.0778, 0.7048], ["Pr", 0.7174, 0.2748, 0.706], ["Be", 0.7556, 0.961, 0.9104], ["Pr", 0.0334, 0.2788, 0.6491], ["O", 0.0996, 0.0715, 0.8878], ["Pr", 0.5939, 0.1415, 0.9076], ["Be", 0.8542, 0.882, 0.783], ["O", 0.5899, 0.4962, 0.7715], ["O", 0.6801, 0.2909, 0.8693], ["O", 0.7433, 0.6534, 0.7353], ["O", 0.4251, 0.202, 0.8687], ["O", 0.7146, 0.0462, 0.5461], ["O", 0.9414, 0.751, 0.953], ["O", 0.7731, 0.8802, 0.7426], ["O", 0.7848, 0.5507, 0.9448], ["O", 0.3975, 0.5855, 0.7445], ["O", 0.3361, 0.2557, 0.4928], ["Be", 0.1898, 0.6883, 0.9298], ["Pr", 0.515, 0.3561, 0.8336], ["O", 0.7946, 0.9306, 0.9569], ["O", 0.805, 0.0837, 0.8992], ["Pr", 0.9604, 0.2253, 0.9003], ["O", 0.3818, 0.8595, 0.9795], ["O", 0.5708, 0.0663, 0.4762], ["Pr", 0.3672, 0.7717, 0.7778], ["Pr", 0.4607, 0.5081, 0.944], ["O", 0.7185, 0.2795, 0.5781], ["Pr", 0.4084, 0.0713, 0.813], ["O", 0.9852, 0.9126, 0.7691], ["O", 0.943, 0.2022, 0.5872], ["O", 0.6826, 0.743, 0.5818], ["O", 0.8844, 0.4113, 0.8744], ["Pr", 0.9782, 0.3443, 0.7849], ["Be", 0.8107, 0.7625, 0.7273], ["O", 0.484, 0.2883, 0.95], ["Pr", 0.7614, 0.5743, 0.8004], ["O", 0.0185, 0.754, 0.5209], ["O", 0.8169, 0.8509, 0.8865], ["Pr", 0.385, 0.8448, 0.9087], ["O", 0.8717, 0.1655, 0.6694], ["O", 0.9562, 0.1897, 0.8316], ["O", 0.9003, 0.419, 0.4698], ["O", 0.056, 0.9157, 0.6738], ["O", 0.0181, 0.7138, 0.6329], ["Pr", 0.9176, 0.0216, 0.7153], ["O", 0.1672, 0.8233, 0.9189], ["Pr", 0.435, 0.0904, 0.6276], ["Be", 0.2884, 0.3208, 0.6024], ["Be", 0.1152, 0.6827, 0.5042], ["O", 0.0415, 0.1427, 0.7549], ["O", 0.7218, 0.4632, 0.67], ["Be", 0.3163, 0.7313, 0.5499], ["O", 0.3021, 0.928, 0.6426], ["O", 0.549, 0.9285, 0.6228], ["O", 0.1009, 0.6458, 0.8873], ["Be", 0.4071, 0.4721, 0.664], ["Pr", 0.5873, 0.3784, 0.62], ["O", 0.8529, 0.7607, 0.809], ["O", 0.9262, 0.7445, 0.7084], ["Pr", 0.2708, 0.4421, 0.5084], ["O", 0.0931, 0.3288, 0.5284], ["Pr", 0.3409, 0.0553, 0.5096], ["O", 0.1592, 0.102, 0.4674], ["O", 0.133, 0.631, 0.9712], ["O", 0.5453, 0.6932, 0.959], ["O", 0.5141, 0.9133, 0.7804], ["Pr", 0.8678, 0.7135, 0.5738], ["O", 0.6223, 0.1865, 0.6495], ["O", 0.4387, 0.5598, 0.8227], ["O", 0.292, 0.977, 0.8616], ["O", 0.2524, 0.4319, 0.5776], ["O", 0.96, 0.9206, 0.5671], ["Pr", 0.6437, 0.8665, 0.8376], ["Pr", 0.2948, 0.2715, 0.9186], ["Be", 0.0966, 0.776, 0.8824], ["O", 0.2086, 0.0072, 0.5559], ["O", 0.3155, 0.6482, 0.9165], ["Pr", 0.5826, 0.9558, 0.7193], ["Be", 0.1266, 0.3608, 0.5729], ["Pr", 0.9784, 0.5173, 0.921], ["O", 0.3022, 0.4233, 0.964], ["O", 0.772, 0.2294, 0.4956], ["Be", 0.8891, 0.8497, 0.8466], ["O", 0.399, 0.2885, 0.6222], ["O", 0.9661, 0.5448, 0.7694], ["Be", 0.2209, 0.0267, 0.8962], ["Be", 0.4707, 0.5407, 0.7784], ["O", 0.7366, 0.8308, 0.4996], ["O", 0.1836, 0.1755, 0.6946], ["O", 0.3973, 0.4278, 0.8859], ["O", 0.1104, 0.5683, 0.4809], ["O", 0.3989, 0.904, 0.4662], ["Pr", 0.5915, 0.5912, 0.5358], ["Pr", 0.2489, 0.5388, 0.859], ["O", 0.4454, 0.7476, 0.5537], ["O", 0.0246, 0.8498, 0.8546], ["Pr", 0.1275, 0.8796, 0.6053], ["O", 0.5956, 0.064, 0.8371], ["O", 0.4551, 0.77, 0.8456], ["O", 0.2518, 0.7239, 0.591], ["Pr", 0.7721, 0.0238, 0.4831], ["O", 0.0607, 0.4686, 0.6787], ["Be", 0.5132, 0.6518, 0.8439], ["Pr", 0.778, 0.1141, 0.6079], ["Pr", 0.5881, 0.2326, 0.5255], ["Pr", 0.3667, 0.272, 0.7156], ["Pr", 0.1563, 0.5635, 0.6253], ["Pr", 0.0424, 0.7271, 0.7766], ["Pr", 0.5767, 0.5874, 0.7049], ["Be", 0.78, 0.3636, 0.8538], ["O", 0.028, 0.1384, 0.9625], ["O", 0.4695, 0.5686, 0.6415], ["O", 0.2556, 0.9398, 0.7739], ["O", 0.7799, 0.3687, 0.807], ["O", 0.4744, 0.0889, 0.5581], ["O", 0.1312, 0.3845, 0.8934], ["Be", 0.036, 0.7711, 0.6811], ["O", 0.4902, 0.7872, 0.7037], ["Pr", 0.0778, 0.0266, 0.8172]]}, "structure_after_r2scan": {"lattice_angstrom": [[11.782, 0.0, 0.0], [0.0, 11.782, 0.0], [0.0, 0.0, 33.273]], "sites_fractional": [["Ga", 0.0443, 0.0129, 0.4419], ["In", 0.2456, 0.2294, 0.4376], ["Ga", 0.0072, 0.4972, 0.4495], ["In", 0.2958, 0.7584, 0.4519], ["Ga", 0.4977, 0.9805, 0.4356], ["In", 0.7929, 0.3001, 0.4399], ["Ga", 0.5114, 0.5354, 0.441], ["In", 0.7445, 0.7257, 0.451], ["As", 0.1191, 0.3765, 0.4006], ["As", 0.3912, 0.12, 0.3939], ["As", 0.1309, 0.8607, 0.4028], ["As", 0.3909, 0.6398, 0.3951], ["As", 0.613, 0.3788, 0.4018], ["As", 0.8997, 0.132, 0.4006], ["As", 0.6303, 0.8629, 0.3981], ["As", 0.8949, 0.629, 0.4035], ["Ga", 0.0059, 0.2541, 0.3535], ["In", 0.2469, 0.9943, 0.3542], ["Ga", 0.0025, 0.7525, 0.3563], ["In", 0.2527, 0.5033, 0.3553], ["Ga", 0.505, 0.2533, 0.354], ["In", 0.7562, 0.0052, 0.3556], ["Ga", 0.5067, 0.7569, 0.3515], ["In", 0.7536, 0.5058, 0.3571], ["As", 0.1151, 0.125, 0.3098], ["As", 0.385, 0.375, 0.3098], ["As", 0.1151, 0.625, 0.3098], ["As", 0.385, 0.875, 0.3098], ["As", 0.6151, 0.125, 0.3098], ["As", 0.885, 0.375, 0.3098], ["As", 0.6151, 0.625, 0.3098], ["As", 0.885, 0.875, 0.3098], ["Ga", 0.0, 0.0, 0.2656], ["In", 0.25, 0.25, 0.2656], ["Ga", 0.0, 0.5, 0.2656], ["In", 0.25, 0.75, 0.2656], ["Ga", 0.5, 0.0, 0.2656], ["In", 0.75, 0.25, 0.2656], ["Ga", 0.5, 0.5, 0.2656], ["In", 0.75, 0.75, 0.2656], ["As", 0.1151, 0.375, 0.2213], ["As", 0.385, 0.125, 0.2213], ["As", 0.1151, 0.875, 0.2213], ["As", 0.385, 0.625, 0.2213], ["As", 0.6151, 0.375, 0.2213], ["As", 0.885, 0.125, 0.2213], ["As", 0.6151, 0.875, 0.2213], ["As", 0.885, 0.625, 0.2213], ["Ga", 0.0, 0.25, 0.177], ["In", 0.25, 0.0, 0.177], ["Ga", 0.0, 0.75, 0.177], ["In", 0.25, 0.5, 0.177], ["Ga", 0.5, 0.25, 0.177], ["In", 0.75, 0.0, 0.177], ["Ga", 0.5, 0.75, 0.177], ["In", 0.75, 0.5, 0.177], ["As", 0.1151, 0.125, 0.1328], ["As", 0.385, 0.375, 0.1328], ["As", 0.1151, 0.625, 0.1328], ["As", 0.385, 0.875, 0.1328], ["As", 0.6151, 0.125, 0.1328], ["As", 0.885, 0.375, 0.1328], ["As", 0.6151, 0.625, 0.1328], ["As", 0.885, 0.875, 0.1328], ["Ga", 0.999, 0.999, 0.0874], ["In", 0.2494, 0.2507, 0.0871], ["Ga", 0.9998, 0.4958, 0.0901], ["In", 0.2426, 0.7582, 0.0869], ["Ga", 0.4963, 0.0009, 0.0879], ["In", 0.7434, 0.2565, 0.0889], ["Ga", 0.4969, 0.5027, 0.0882], ["In", 0.7511, 0.7483, 0.0876], ["As", 0.0952, 0.3593, 0.045], ["As", 0.3841, 0.127, 0.0414], ["As", 0.1085, 0.8801, 0.0374], ["As", 0.3711, 0.6188, 0.0449], ["As", 0.6116, 0.3798, 0.0405], ["As", 0.8723, 0.1218, 0.047], ["As", 0.606, 0.8684, 0.0446], ["As", 0.8869, 0.614, 0.0451], ["Ga", 0.9701, 0.2372, 0.9969], ["In", 0.2637, 0.994, 0.9938], ["Ga", 0.0077, 0.7229, 0.9982], ["In", 0.2064, 0.5108, 0.0064], ["Ga", 0.515, 0.2365, 0.9968], ["In", 0.7185, 0.0206, 0.0041], ["Ga", 0.4693, 0.7588, 0.0026], ["In", 0.7796, 0.4654, 0.9981], ["O", 0.999, 0.4183, 0.5925], ["O", 0.4135, 0.531, 0.483], ["O", 0.6187, 0.137, 0.976], ["O", 0.2706, 0.0464, 0.9334], ["Pr", 0.1806, 0.5287, 0.7256], ["Pr", 0.2062, 0.9792, 0.7041], ["O", 0.7683, 0.5436, 0.5496], ["O", 0.2238, 0.7336, 0.5079], ["O", 0.1762, 0.6354, 0.7998], ["O", 0.4088, 0.2413, 0.7784], ["Pr", 0.0492, 0.121, 0.5455], ["O", 0.7071, 0.1022, 0.7442], ["O", 0.1544, 0.3254, 0.746], ["O", 0.9672, 0.9737, 0.488], ["O", 0.8832, 0.3338, 0.7138], ["O", 0.9034, 0.3584, 0.9697], ["O", 0.078, 0.6904, 0.7086], ["Pr", 0.9658, 0.9452, 0.9281], ["Pr", 0.8586, 0.3685, 0.5435], ["Pr", 0.8712, 0.5349, 0.6939], ["O", 0.6273, 0.6062, 0.4685], ["Pr", 0.5689, 0.8951, 0.5456], ["O", 0.5946, 0.9294, 0.905], ["O", 0.6175, 0.6406, 0.8495], ["O", 0.807, 0.9518, 0.8196], ["O", 0.4478, 0.4121, 0.6877], ["Pr", 0.741, 0.1347, 0.8128], ["Be", 0.9804, 0.8747, 0.5203], ["Pr", 0.4293, 0.7645, 0.6264], ["Be", 0.1151, 0.2082, 0.7286], ["O", 0.4878, 0.4066, 0.5502], ["O", 0.2642, 0.5309, 0.6652], ["Pr", 0.7179, 0.7442, 0.9401], ["O", 0.144, 0.2365, 0.6], ["O", 0.3973, 0.0675, 0.7022], ["Pr", 0.7067, 0.2588, 0.7024], ["Be", 0.7337, 0.9626, 0.9086], ["Pr", 0.9984, 0.272, 0.6483], ["O", 0.0882, 0.073, 0.8825], ["Pr", 0.574, 0.1413, 0.9034], ["Be", 0.826, 0.8707, 0.7829], ["O", 0.5574, 0.4905, 0.7723], ["O", 0.651, 0.2888, 0.862], ["O", 0.7252, 0.6399, 0.7348], ["O", 0.4005, 0.1935, 0.8672], ["O", 0.7098, 0.031, 0.5459], ["O", 0.9216, 0.7604, 0.9555], ["O", 0.7408, 0.8696, 0.7446], ["O", 0.7707, 0.5559, 0.9455], ["O", 0.378, 0.6134, 0.746], ["O", 0.342, 0.2493, 0.4906], ["Be", 0.1641, 0.6823, 0.929], ["Pr", 0.4837, 0.3529, 0.8289], ["O", 0.7774, 0.9383, 0.9548], ["O", 0.7851, 0.0835, 0.8945], ["Pr", 0.9503, 0.223, 0.893], ["O", 0.369, 0.8583, 0.9805], ["O", 0.5653, 0.0565, 0.4769], ["Pr", 0.3285, 0.7694, 0.7894], ["Pr", 0.4378, 0.5046, 0.9402], ["O", 0.6833, 0.2867, 0.5745], ["Pr", 0.3892, 0.0646, 0.8114], ["O", 0.956, 0.8976, 0.7681], ["O", 0.91, 0.1976, 0.5855], ["O", 0.6501, 0.7416, 0.5773], ["O", 0.8576, 0.4027, 0.8724], ["Pr", 0.9582, 0.331, 0.776], ["Be", 0.7707, 0.7576, 0.723], ["O", 0.4702, 0.2902, 0.9475], ["Pr", 0.7356, 0.5623, 0.7981], ["O", 0.9948, 0.7447, 0.5155], ["O", 0.7926, 0.8465, 0.8863], ["Pr", 0.3593, 0.8402, 0.9098], ["O", 0.8423, 0.1412, 0.6668], ["O", 0.9403, 0.1816, 0.8247], ["O", 0.8908, 0.4155, 0.4707], ["O", 0.0402, 0.9042, 0.6721], ["O", 0.987, 0.7123, 0.6271], ["Pr", 0.8913, 0.9916, 0.7108], ["O", 0.1444, 0.8187, 0.9184], ["Pr", 0.3991, 0.0749, 0.6228], ["Be", 0.2556, 0.3066, 0.6051], ["Be", 0.101, 0.6792, 0.5027], ["O", 0.0304, 0.1234, 0.7469], ["O", 0.6969, 0.4507, 0.6716], ["Be", 0.2964, 0.73, 0.5476], ["O", 0.2883, 0.9117, 0.6444], ["O", 0.5312, 0.9352, 0.6128], ["O", 0.0745, 0.6406, 0.8885], ["Be", 0.3845, 0.4957, 0.6584], ["Pr", 0.5487, 0.37, 0.6197], ["O", 0.8265, 0.7487, 0.8102], ["O", 0.8705, 0.7599, 0.6947], ["Pr", 0.2759, 0.4245, 0.5142], ["O", 0.0816, 0.3122, 0.5266], ["Pr", 0.3221, 0.0494, 0.5087], ["O", 0.153, 0.1008, 0.4676], ["O", 0.1119, 0.6271, 0.971], ["O", 0.5279, 0.6877, 0.9577], ["O", 0.4849, 0.8976, 0.78], ["Pr", 0.8384, 0.7179, 0.5673], ["O", 0.5911, 0.1887, 0.6497], ["O", 0.4075, 0.5608, 0.8229], ["O", 0.2751, 0.9614, 0.8593], ["O", 0.2256, 0.4181, 0.5804], ["O", 0.9659, 0.9217, 0.563], ["Pr", 0.6207, 0.859, 0.8379], ["Pr", 0.2762, 0.2649, 0.9173], ["Be", 0.0714, 0.7709, 0.8824], ["O", 0.2098, 0.0115, 0.5616], ["O", 0.2904, 0.6419, 0.9159], ["Pr", 0.5596, 0.9465, 0.7199], ["Be", 0.1015, 0.3486, 0.5715], ["Pr", 0.9524, 0.5084, 0.9196], ["O", 0.284, 0.4165, 0.9641], ["O", 0.7558, 0.2274, 0.4946], ["Be", 0.8636, 0.8424, 0.846], ["O", 0.3632, 0.2754, 0.627], ["O", 0.9339, 0.5304, 0.7652], ["Be", 0.2057, 0.0225, 0.8921], ["Be", 0.4449, 0.5518, 0.7785], ["O", 0.7428, 0.8263, 0.5013], ["O", 0.1684, 0.1726, 0.6884], ["O", 0.371, 0.4191, 0.8835], ["O", 0.1101, 0.5571, 0.4844], ["O", 0.3935, 0.8994, 0.4675], ["Pr", 0.5663, 0.5866, 0.5375], ["Pr", 0.2211, 0.5305, 0.8599], ["O", 0.4258, 0.7426, 0.5496], ["O", 0.9996, 0.8466, 0.8551], ["Pr", 0.1176, 0.8688, 0.6053], ["O", 0.5731, 0.0563, 0.8347], ["O", 0.4344, 0.7635, 0.8503], ["O", 0.2341, 0.7149, 0.5883], ["Pr", 0.7669, 0.0243, 0.4838], ["O", 0.044, 0.4589, 0.6744], ["Be", 0.4902, 0.6454, 0.8447], ["Pr", 0.7372, 0.1195, 0.6057], ["Pr", 0.5613, 0.2356, 0.5208], ["Pr", 0.3492, 0.2583, 0.7109], ["Pr", 0.1201, 0.5607, 0.6195], ["Pr", 0.0088, 0.7107, 0.7765], ["Pr", 0.5571, 0.5813, 0.7038], ["Be", 0.7576, 0.3557, 0.8485], ["O", 0.0076, 0.1372, 0.9575], ["O", 0.474, 0.5645, 0.6336], ["O", 0.2251, 0.9372, 0.7733], ["O", 0.7658, 0.3569, 0.8014], ["O", 0.4593, 0.0973, 0.5544], ["O", 0.1077, 0.3737, 0.8926], ["Be", 0.994, 0.7654, 0.6758], ["O", 0.5221, 0.7765, 0.6892], ["Pr", 0.0566, 0.0157, 0.8119]]}, "definitions": "The barrier for holes is the channel's valence edge less the insulator's, and that for electrons is the insulator's conduction edge less the channel's. By our own rule, the glass's valence edge passes over one filled level for every 20 anions, which in oxides usually puts it 0.2 to 0.7 eV under the highest, and with nitrogen can put it further. Its conduction edge passes over up to as many empty levels that are spread over fewer than ten atoms.", "run_times": ["r²SCAN and HSE06 on the channel's crystal in our DFT code (8 atoms): 279 s on 16 vCPUs (AMD EPYC).", "melt, quench and vibrations of the glass with PET-MAD, 6 runs (101 atoms): 842 to 1,648 s each on 4 vCPUs (AMD EPYC, Intel Xeon).", "r²SCAN relaxation of the glass in our DFT code, 6 runs (101 atoms): 229 to 1,074 s each on 16 vCPUs (AMD EPYC, Intel Xeon).", "levels of the glass in our DFT code, once with HSE06 and twice with dielectric-dependent PBE0, 6 runs (101 atoms): 242 to 368 s each on 16 vCPUs (Intel Xeon).", "melt and quench of the insulator on the channel with PET-MAD, 10 runs (241 atoms): 451 to 1,499 s each on 16 vCPUs (AMD EPYC, Intel Xeon).", "r²SCAN relaxation of the stack in our DFT code, 10 runs (241 atoms): 397 to 1,358 s each on 16 vCPUs (AMD EPYC, Intel Xeon)."]}